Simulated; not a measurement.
{"formula": "Zr2N2S", "space_group": "P6_3/mmc", "property": "band gap under pressure", "method": {"name": "r²SCAN, from cells of slightly less and more volume with the shape and atoms relaxed, at 0 K", "program": "dft", "known_error": "In our tests of r²SCAN on nine mostly stiff crystals without moments, the gap's dE/d ln V was on average 1.0 eV from the measured one and its dE/dP 7 meV per GPa, though a soft crystal's error per GPa can be many times that."}, "caution": "Some of these results are doubtful; see the notes after them.", "values": {"gap_slope_with_pressure_meV_per_GPa": 1.7, "gap_slope_with_log_volume_eV": -0.28, "least_direct_gap_slope_with_log_volume_eV": -0.82, "hydrostatic_bulk_modulus_GPa": 170}, "structure": {"cell": {"a": 3.617, "c": 12.87}, "sites": [["Zr", "4f", "1/3", "2/3", 0.1021], ["N", "4f", "1/3", "2/3", 0.5677], ["S", "2b", 0, 0, 0.25]], "relaxed_in": "r²SCAN", "starting_structure": "a measured one from the Crystallography Open Database"}, "ground_state": {"method": "r²SCAN", "program": "dft", "energy_above_hull_meV_per_atom": 0, "band_gap_eV": 0.9, "magnetic_order": "none"}, "notes_on_the_results": {"notes": ["With 2% less and more volume (steps of 0.02 in ln V), and the shape and atoms relaxed, the pressure changes by +3.55 and −3.25 GPa, which is a bulk modulus of 170 GPa. Each 1% of volume changes a by 0.30% and c by 0.39%.", "The r²SCAN gap changes by +5 meV when squeezed and by −6 meV when stretched, so dE/d ln V is −0.28 eV and dE/dP is 1.7 meV per GPa.", "The least direct gap changes by +15 meV when squeezed and by −18 meV when stretched, so its dE/d ln V is −0.82 eV and its dE/dP is 4.8 meV per GPa.", "A slope of under 1 eV in the volume is within the method's error, so even its sign is unsure.", "The remaining notes are on the crystal's structure and ground state.", "At its size, the gap in r²SCAN is typically 20 to 40% too narrow, by our tests, and can be under half the real one."]}, "run_times": {"this_property": ["r²SCAN relaxation in a fixed cell, 5 runs (10 atoms, 300 k-points): from 12 s (2 steps) to 22 s (4 steps) on 4 vCPUs (AMD EPYC), summing to 89 s.", "r²SCAN single point with band energies, 3 runs (10 atoms, 98 k-points, bands at 40 k-points): 6 s each on 4 vCPUs (AMD EPYC), summing to 18 s.", "Together these used 7.1 vCPU-minutes."]}}